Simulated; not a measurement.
{"formula": "Rb2MgNpS4", "space_group": "P2/m", "property": "altermagnetism and spin splitting", "method": {"name": "r²SCAN+rVV10", "program": "dft", "known_error": "Its classing of a given order agreed with a second analysis for all 137 antiferromagnets in our tests, so it is as sure as the calculated order and structure."}, "notes": ["These values belong to the calculated collinear order, which may well not be the real one, and another order would have others.", "The values leave out spin–orbit coupling.", "The remaining notes are on the crystal's structure and ground state.", "A partly filled 5f shell has several states in r²SCAN, and a calculation can end in one that is up to 0.1 eV per atom above the lowest, with another gap and another ranking of the magnetic orders.", "The moments on neptunium are the spins alone, without the orbital moment, which opposes the spin and is usually as large or larger. The real moments on neptunium, and their order, may be quite different, or they may vanish.", "r²SCAN puts the filled 5f levels of neptunium too high and the empty ones too low, so the real gap may be much wider than r²SCAN's.", "With spin–orbit coupling a gap in r²SCAN+rVV10 is usually too narrow, so it needn't be nearer the real one than the gap without.", "r²SCAN+rVV10 can choose the wrong magnetic order, or give one to a crystal that really has none."], "values": {"is_altermagnet": false, "largest_spin_moment_within_a_sphere_μB": 2.92}, "structure": {"cell": {"a": 6.757, "b": 4.035, "c": 7.935, "beta": 107.02}, "sites": [["Rb", "1a", 0, 0, 0], ["Rb", "1e", 0.5, 0.5, 0], ["Mg", "1f", 0, 0.5, 0.5], ["Np", "1g", 0.5, 0, 0.5], ["S", "2m", 0.2291, 0, 0.6854], ["S", "2n", 0.2658, 0.5, 0.3074]], "relaxed_in": "r²SCAN+rVV10", "starting_structure": "a calculated one from the Alexandria database"}, "ground_state": {"method": "r²SCAN+rVV10", "program": "dft", "energy_above_hull_meV_per_atom": 22, "magnetic_order": "antiferromagnetic"}, "notes_on_the_results": {"notes": ["In the calculated order, spins are opposed in all of the Np–Np pairs at 4.04 Å. The real crystal's pattern can be another.", "It isn't an altermagnet, since a translation takes one spin's atoms to the other's, which makes the two spins' bands the same at every k-point. None of the orders that were searched is one."]}}